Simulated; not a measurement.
{"formula": "Li2UO4", "space_group": "Pnma", "property": "lattice thermal conductivity", "of": {"temperature_K": 300}, "method": {"name": "the phonons' Boltzmann equation with three-phonon, four-phonon and isotope scattering, and wave-like tunnelling between branches, on forces from r²SCAN", "program": "The DFT code, phono3py 4.13 and FourPhonon 1.3, with our own scripts for the force constants", "known_error": "In our tests near 300 K, some in PBEsol, crystals that were too anharmonic for this method or had imaginary modes came out at 0.3 to 4 times the measured value."}, "notes": ["An element's sites are numbered in the order in which the structure lists them.", "Wavevectors q are in the reciprocal axes of the conventional cell.", "The vibrations are calculated without spin–orbit coupling, which can shift them with such heavy atoms.", "The remaining notes are on the crystal's structure and ground state.", "Where empty 5f levels set the gap, that in r²SCAN can be far narrower than a hybrid functional's, and we haven't tested it against measurement.", "With spin–orbit coupling a gap in r²SCAN is usually too narrow, so it needn't be nearer the real one than the gap without."], "caution": "Some of these results are doubtful; see the notes after them.", "structure": {"cell": {"a": 10.513, "b": 6.061, "c": 5.11}, "sites": [["Li", "4a", 0, 0, 0], ["Li", "4c", 0.0746, 0.25, 0.4566], ["U", "4c", 0.262, 0.25, 0.0114], ["O", "4c", 0.1033, 0.25, 0.8212], ["O", "4c", 0.413, 0.25, 0.2201], ["O", "8d", 0.1636, 0.0142, 0.2653]], "relaxed_in": "r²SCAN", "starting_structure": "a measured one from the Crystallography Open Database"}, "values": {"conductivity_W_per_m_K": null}, "ground_state": {"method": "r²SCAN", "program": "dft", "energy_above_hull_meV_per_atom": 0, "magnetic_order": "none"}, "notes_on_the_results": {"notes": ["The conductivity isn't settled, since at 300 K the calculated widths of its phonons are on average 21.7% of their frequencies, counting none as over 100%, and we trust this perturbation theory only up to 8%. Without four-phonon scattering, whose calculated rates are unsure once they are so high, the mean width would be 6.2%. The fitted force constants give no imaginary phonon.", "The solution itself came to 1.11 W/(m K), as a mean over directions. That and the figures below may be far off, and count as no values. In our tests, crystals that were too anharmonic mostly came out at 0.4 to 0.9 times their measured conductivities, but CuI at 4 times. The force constants were fitted to the forces in 50 randomly displaced supercells, with Born charges found by perturbation theory with r²SCAN.", "By direction, the solution came to 1.10 W/(m K) along a, 1.17 along b and 1.05 along c.", "The heat capacity is 2.78 MJ/(m³ K). In displacements as large as classical thermal motion's, the cubic forces are 16% of the harmonic ones. The strongest bonds set that figure, which says little of a loosely held atom. Over all the modes, most of which carry little heat, the phonons' widths are on average 21.7% of their frequencies, and would be 6.2% without four-phonon scattering. Four-phonon collisions make 31% of the scattering of those that carry the heat.", "Half of the heat is carried by phonons below 98 cm⁻¹, and nine tenths below 590, in a spectrum that reaches 812. Half is carried by free paths of over 1.4 nm, in modes that hold 2.3% of the heat capacity. Half is carried by phonons that are faster than 2.2 km/s, and half by those that live longer than 0.52 ps. These medians follow whichever modes still carry the heat, so more scattering can raise them.", "By frequency, in steps of 100 cm⁻¹ from zero, the shares of the heat are 50, 6, 9, 10, 5, 13 and 3%, with 5% above 700. By branch, counted from the lowest at each wavevector, the first 6 carry 10, 17, 8, 3, 9 and 1%, and the other 78 together 51%.", "These are the 8 modes with the largest shares of the heat on this mesh of 189 wavevectors, each with its number of equivalent wavevectors, its frequency, speed and lifetime, and their joint share: branch 2 at q = (1/3, 0, 1/9), ×4, 36 cm⁻¹, 3.2 km/s, 4.2 ps, 3.8%; branch 5 at q = (1/3, 0, 0), ×2, 53 cm⁻¹, 4.5 km/s, 2.3 ps, 2.8%; branch 2 at q = (0, 1/7, 1/9), ×4, 28 cm⁻¹, 2.5 km/s, 5.5 ps, 2.5%; branch 5 at q = (1/3, 0, 1/9), ×4, 56 cm⁻¹, 3.9 km/s, 1.5 ps, 2.1%; branch 5 at q = (1/3, 1/7, 0), ×4, 59 cm⁻¹, 3.9 km/s, 1.5 ps, 2.0%; branch 3 at q = (0, 0, 1/9), ×2, 33 cm⁻¹, 4.3 km/s, 3.0 ps, 2.0%; branch 3 at q = (0, 1/7, 1/9), ×4, 52 cm⁻¹, 4.6 km/s, 1.3 ps, 1.9%; branch 3 at q = (0, 1/7, 0), ×2, 38 cm⁻¹, 4.6 km/s, 2.0 ps, 1.7%. The modes nearest Γ also stand for the longer waves that the mesh misses, so their shares, and those of the lowest frequencies, depend on the mesh. The four-phonon rates are sampled at random, so the lifetime and share of a mode that is scattered mostly that way can be far off.", "It would be 46% higher without four-phonon scattering, 2% higher with one isotope of each element, and the same by relaxation times. Tunnelling between modes gives 51% of it, or 0.56 W/(m K), which is left out of the shares of the heat above. Our own correction for the longest sound waves, which phono3py's mesh samples poorly, gives 6% of the conductivity. In grains of 100 nm, whose walls scatter every phonon, it is 1.08 W/(m K), or 97% as much. That includes 0.56 W/(m K) of tunnelling, which was calculated again with the walls' scattering added to the modes' widths. Of the heat in those grains, tunnelling aside, half is carried below 110 cm⁻¹ and nine tenths below 590, and the lowest three branches carry 33%. With tunnelling, the conductivity within such a grain is 1.08 W/(m K) along a, 1.15 along b and 1.03 along c. Tunnelling isn't calculated again for the mean values without four-phonon scattering and with one isotope of each element, but is held at 0.56 W/(m K).", "By the fitted force constants, the lowest optical mode at Γ is 47 cm⁻¹, moving the atoms mostly along c, with 83% of its kinetic energy on U and 16% on O; and the lowest mode of the waves that double the cell, at q = (1/2, 0, 0), is 30 cm⁻¹, moving the atoms mostly along c, with 78% of its kinetic energy on U and 19% on O (10% on O3). Under 40 cm⁻¹ the fit can be off by tens of cm⁻¹, and can hide a weak instability. A mode can be low because its atoms are heavy, so these shares needn't show which atom is held most loosely.", "At 300 K its phonons are strongly damped. Heat then also shifts their frequencies, which is left out, and can change the value by a third or more.", "A separate calculation of its harmonic spectrum, by frozen waves, found no imaginary mode at its own wavevectors."]}, "run_times": {"this_property": ["Drawing of randomly displaced supercells: 2 s on 4 vCPUs (AMD EPYC).", "r²SCAN single point, 46 runs: from 7 s (84 atoms, 4 k-points) to 37 s (112 atoms, 6 k-points) on 16 vCPUs, summing to 13 min.", "r²SCAN single point, 8 runs: from 22 s (84 atoms, 2 k-points) to 28 s (112 atoms, 1 k-point) on 4 vCPUs (AMD EPYC), summing to 3.4 min.", "r²SCAN DFPT permittivity and Born charges with their ground state (28 atoms, 48 k-points, 192-point k-mesh for the field's response in a reduced basis): 3.8 min on 16 vCPUs (AMD EPYC).", "phono3py and FourPhonon, phonon Boltzmann transport with three-phonon scattering and randomly sampled four-phonon processes, after a fit of force constants to given forces (28 atoms, 189 three-phonon q-points): 5.5 min on 16 vCPUs (Intel Xeon).", "Together these used 6.2 vCPU-hours."]}}